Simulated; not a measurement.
{"formula": "In3Te2Se2", "space_group": "C2/m", "property": "orbital make-up of the electronic states", "method": {"name": "r²SCAN+rVV10, with Löwdin's projections of the states", "program": "our DFT code", "known_error": "In our tests on 61 crystals, our DFT code and VASP agreed within 0.05 eV on a centre and 1 point on a share nine times in ten, but another choice of orbitals often changes a share by 10 to 60% of itself, and typically moves a centre by 0.1 eV, or by 0.3 for an early metal's d and 0.7 for a metal's p."}, "notes": ["Our DFT code projects the states on free atoms' orbitals, made orthogonal by Löwdin's method, and our own script averages over energy, so counts and shares are approximate.", "A shell's centre is the mean energy of the middle 80% of its filled states, over all its element's atoms, and its marks are the means around their 10% and 90% points. Its count includes its share of the bonds, so a formally empty shell has one too.", "Energies are from the Fermi level, and states are counted down to −17 eV. A shell may have gaps between its marks, so its centre is a mean and needn't be a level. Weight in a distant band can pull a mark far out, and the centre too.", "Densities of states are of both spins, and are converged to about 5%, except beside narrow peaks and in dips. Those at the Fermi level are averaged over about 0.1 eV, so beside a steep edge they take in its tail.", "The rest of the states lies in shells that aren't named, such as most elements' outer s, or in no orbital, as between the atoms.", "These states are calculated without spin–orbit coupling, which would split In 5p, Se 4p and Te 5p."], "values": {"filled_shells": {"In 5s": {"electrons_per_atom": 1.2, "centre_eV": -5.62, "lower_mark_eV": -10.0, "upper_mark_eV": -1.5}, "In 5p": {"electrons_per_atom": 1.6, "centre_eV": null, "lower_mark_eV": null, "upper_mark_eV": -1.8}, "Te 5s": {"electrons_per_atom": 1.7, "centre_eV": -11.15, "lower_mark_eV": -12.2, "upper_mark_eV": -6.9}, "Te 5p": {"electrons_per_atom": 4.3, "centre_eV": -2.71, "lower_mark_eV": -5.8, "upper_mark_eV": -1.0}, "Se 4p": {"electrons_per_atom": 4.5, "centre_eV": -3.32, "lower_mark_eV": -6.1, "upper_mark_eV": -1.4}}, "states_at_the_fermi_level_per_eV_per_atom": 0.2, "mean_states_per_eV_per_atom_in_ranges_from_the_fermi_level": {"−1.5 to 0 eV": 0.38, "−0.3 to 0 eV": 0.18, "0 to 0.3 eV": 0.24, "0 to 1.5 eV": 0.31}, "shares_at_the_fermi_level_percent": {"In 5s": 37, "Te 5p": 26, "Se 4p": 17, "In 5p": 14, "Te 5s": 2, "the rest": 5}, "states_at_the_fermi_level_per_eV_per_atom_of_its_element": {"In 5s": 0.17, "In 5p": 0.067, "Te 5s": 0.011, "Te 5p": 0.19, "Se 4p": 0.12}}, "structure": {"cell": {"a": 13.467, "b": 4.095, "c": 7.117, "beta": 97.86}, "sites": [["In", "2a", 0, 0, 0], ["In", "4i", 0.2607, 0, 0.758], ["Te", "4i", 0.1176, 0, 0.386], ["Se", "4i", 0.3695, 0, 0.1149]], "relaxed_in": "r²SCAN+rVV10", "starting_structure": "a calculated one from the Alexandria database"}, "ground_state": {"method": "r²SCAN+rVV10", "program": "our DFT code", "energy_above_hull_meV_per_atom": 34, "magnetic_order": "none"}, "notes_on_the_results": {"notes": ["Part of In 5p lies far down, among the s bands, which pull its lower mark down to −13.2 eV, and can pull its centre too, which comes out at −5.62 eV, so neither is given as a value.", "Within 1.5 eV of the Fermi level the density of states, per eV and atom and averaged over about 0.1 eV, is highest (0.79) at −1.35 eV. Within 1.5 eV of the Fermi level it is lowest (0.13) at −0.45 eV."]}, "run_times": {"this_property": ["Our DFT code, r²SCAN+rVV10 single point with density of states (7 atoms, 405 k-points, 2,890-point k-mesh for the density of states): 52 s on 16 vCPUs (AMD EPYC)."]}}